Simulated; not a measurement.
{"formula": "CoAs3", "space_group": "Im-3", "property": "the electronic and static permittivities, Born charges and optical vibrations at Γ", "method": {"name": "the dielectric response, starting from the crystal as relaxed in r²SCAN+D4", "program": "our DFT code", "as_run": ["Our DFT code calculated the response to a field by perturbation theory in r²SCAN, and the vibrations at Γ from displacements in r²SCAN+D4, for the relaxed crystal."], "in_general": "Perturbation theory gives the electronic permittivity and, except in most magnets, the Born charges. Where it can't take the ground state's functional, another stands in. Harmonic vibrations give the ions' part. Against measurements, r²SCAN's electronic permittivity was typically 5% off (HSE06's 2%), at worst 31% high or 66% low, and the top frequency 3%. Across 120 crystals, r²SCAN's static permittivity was typically 4% off below 20, and 21% above. Our DFT code gives the electrons' response and force constants. A repeat uses VASP. Our own scripts take slopes where runs give only forces or Berry phases, impose symmetry and sum rules, find the modes, and apply Gonze and Lee's formulas.", "caveats": ["In our tests r²SCAN's ε∞ was 7% above measurement in GaAs, but 29% in Cu₂O, whose band edge has d states."]}, "notes": ["Our DFT code calculated the response to a field by perturbation theory in r²SCAN, and the vibrations at Γ from displacements in r²SCAN+D4, for the relaxed crystal."], "caution": "Some of these results are doubtful; see the notes after them.", "structure": {"cell": {"a": 8.17}, "sites": [["Co", "8c", 0.25, 0.25, 0.25], ["As", "24g", 0, 0.1507, 0.3416]], "relaxed_in": "r²SCAN+D4", "starting_structure": "a measured one from the Crystallography Open Database"}, "values": {"electronic_permittivity": null, "static_permittivity": null, "refractive_index": null, "birefringence": null, "lowest_optical_vibration_at_Γ_in_cm⁻¹": null, "highest_vibration_at_Γ_without_the_longitudinal_shift_in_cm⁻¹": null, "highest_vibration_at_Γ_with_the_longitudinal_shift_in_cm⁻¹": null}, "notes_on_the_results": {"notes": ["This tool's values are printed only as calculated, and are too unsure to count as results. In r²SCAN+D4 the least direct gap is only 0.22 eV, which is under the limit that we set for relying on the response to a field. The response to a field didn't converge with the k-points. Our DFT code puts the error of ε∞ at 28.", "Electronic permittivity ε∞, with the ions held: 21.82. Well below the gap and above the vibrations, the mean gives a refractive index of 4.671. In r²SCAN, whose gaps are usually too narrow, the least direct gap is only 0.22 eV, so the index and the figures that follow from it may be too large. In our tests r²SCAN's ε∞ was 7% above measurement in GaAs, but 29% in Cu₂O, whose band edge has d states.", "Born charges in e, as means over directions: Co −5.07, As +1.69 (principal values +1.15, +1.56 and +2.36).", "Static permittivity, with the ions free and the cell held: 27.2. Of the 5.38 that the ions add to the mean, 2.36 comes from the vibration at 295 cm⁻¹ (kinetic energy 79% Co and 21% As), 1.40 from that at 325 cm⁻¹ (75% Co and 25% As) and 1.23 from that at 170 cm⁻¹ (86% As and 14% Co). The polar vibrations' mean frequency, weighted by what each adds and taken over inverse squares, is 244 cm⁻¹. That leaves out those under 170 cm⁻¹, which together add only 0.10.", "Optical vibrations at Γ, without the longitudinal shift, run from 125 to 325 cm⁻¹, and number 45. The lowest one's kinetic energy is 98% As, and the highest one's 75% Co and 25% As. With the field that a long polar wave brings, the highest frequency in any direction is 341 cm⁻¹."], "on_the_method": {"caveats": ["This tool's values are printed only as calculated, and are too unsure to count as results.", "In r²SCAN, whose gaps are usually too narrow, the least direct gap is only 0.22 eV, so the index and the figures that follow from it may be too large."]}}, "run_times": {"this_calculation": ["Our DFT code, r²SCAN+D4 finite-difference Γ-point phonons with their ground state (16 atoms, 6×6×6 k-mesh): 2.9 min on 16 vCPUs (Intel Xeon).", "Our DFT code, r²SCAN DFPT permittivity and Born charges with their ground state (16 atoms, 6×6×6 k-mesh, 10×10×10 k-mesh for the field's response in a reduced basis): 4.7 min on 16 vCPUs (Intel Xeon).", "Our DFT code, r²SCAN DFPT permittivity and Born charges with their ground state (16 atoms, 500 k-points, 720-point k-mesh for the field's response in a reduced basis): 16 min on 32 vCPUs (Intel Xeon).", "Together these used 11 vCPU-hours."]}}